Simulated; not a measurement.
{"formula": "Ba2GaSn4", "space_group": "P2_1/m", "property": "band gap", "method": {"name": "HSE06, without phonons or spin–orbit coupling", "program": "dft", "known_error": "In our tests HSE06 closed several narrow gaps, of up to 0.3 eV, and an optical one of 0.75 eV. A zero can also be false where the real crystal has a lower symmetry."}, "notes": ["The remaining notes are on the crystal's structure and ground state.", "r²SCAN puts grey tin, the reference for Sn, about 0.1 eV per atom too far below white tin, the metal (against the real difference in Mehl et al., arXiv:2010.07168). So a metal's formation energy can be about 0.1 eV too high for each Sn atom, as our fit to measured intermetallics also finds, with a wide scatter. That changes its energy above the hull only where elemental Sn is a competing phase."], "structure": {"cell": {"a": 7.121, "b": 7.922, "c": 9.03, "beta": 108.36}, "sites": [["Ba", "2e", 0.2012, 0.25, 0.4202], ["Ba", "2e", 0.2052, 0.25, 0.932], ["Ga", "2e", 0.5942, 0.25, 0.773], ["Sn", "2e", 0.7948, 0.25, 0.083], ["Sn", "2e", 0.7974, 0.25, 0.5642], ["Sn", "4f", 0.4149, 0.5621, 0.7278]], "relaxed_in": "r²SCAN", "starting_structure": "a calculated one from the Alexandria database"}, "values": {"band_gap_eV": 0.0, "band_gap_with_spin_orbit_eV": null}, "ground_state": {"method": "r²SCAN", "program": "dft", "energy_above_hull_meV_per_atom": 89, "band_gap_eV": 0.0, "band_gap_with_spin_orbit_eV": 0.0, "magnetic_order": "none"}, "notes_on_the_results": {"notes": ["HSE06 with spin–orbit coupling wasn't run, since so plain a metal would have no gap with it either."]}, "run_times": {"this_property": ["HSE06 single point with band energies (14 atoms, 30 k-points, bands at 11 k-points): 17 s on 32 vCPUs (AMD EPYC)."]}}